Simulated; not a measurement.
{"property": "hyperfine couplings of a paramagnetic defect, as ESR and ENDOR would see them", "host": "polar orthorhombic HfO₂", "formula": "HfO2", "defect": "Si on a site of Hf next to Zr on a site of Hf", "symbol": "Si_Hf–Zr_Hf", "charge": -1, "spin_S": "1/2", "method": "Every coupling is calculated by DFT, and not measured, in the plane-wave PAW program VASP 6.6.1 (a patched build), with the tensors as in Szász, Hornos, Marsman and Gali (Phys. Rev. B 88, 075202). Each is under its method's name: the screened hybrid HSE06; DD-PBE0, an unscreened hybrid with a share of 1/ε∞ = 0.212 of exact exchange (with ε∞ from r²SCAN in our DFT code); the meta-GGA r²SCAN; or the GGA PBEsol. With less exact exchange a trapped carrier tends to spread further. The cell has 144 sites, on r²SCAN's lattice from our DFT code, with the Γ point alone, a cutoff of 400 eV and the PAW files Hf_sv, O, Si_GW and Zr_sv_GW. The starting structure and the spin came from an earlier search over sites, shapes and spins, in r²SCAN and HSE06 in our DFT code. HSE06 relaxed it at that spin, aiming at forces under 0.05 eV/Å. Each method was then made self-consistent at that one structure and spin, from HSE06's orbitals. The contact term includes VASP's perturbative term for the core's polarisation at O, which VASP finds with a GGA's potential in every method. It leaves out the frozen core's polarisation at Hf, Si and Zr. No quadrupole coupling is given for Hf, as the field gradient there depends too much on the PAW file or on spin–orbit coupling. The calculation is scalar-relativistic, with no spin–orbit coupling, and so has no g shift and no orbital term. It has no vibrations either. Nuclear spins, moments and abundances are from EasySpin's table, after Stone (IAEA INDC(NDS)-0658 and 0650).", "lab_check": "For nuclei other than transition-metal guests' own, the method passed its check against 73 measured couplings of 45 centres: HSE06's median error in a coupling's size was 7%, with 65 within 30%. DD-PBE0's was 7%, r²SCAN's 10% and PBEsol's 19%. HSE06's median error in 16 measured quadrupole couplings' sizes was 8%, and 58 of 71 centres had the point group of their source's model. Signs weren't checked, and many of the measured values were read from abstracts or from others' tables. Another 8 measured centres have no finished calculation.", "known_error": "In tests in HSE06 on a few centres, the largest coupling of the atom with the most spin changed by up to 7% in a cell twice as large (5 centres, in SiC, AlN, Si₃N₄ and HfO₂), by up to 3% with a higher cutoff and finer grids (9 centres), and by under 1% when relaxed further (10). In the first two of those tests, weaker couplings changed by up to 11% and 6%. All of those were at the Γ point. For five more centres in smaller cells of InGaZnO₄, In₂O₃ and ZnO, three of them at a mean-value point, the higher cutoff and finer grids changed none by over 4%. In narrower gaps the spin reaches further, and the errors are larger: for Se⁺ in Si, in PBEsol, 512 sites on a mesh changed the nearest Si's coupling by about 20%, and a weaker one by over a factor of two. Each PAW file was tested on a few small radicals or free ions, against all-electron X2C in PySCF in the same functional, with the coupling's operator by our own code. Each isotope below has VASP's error in a for the worst test with s-like spin, and for the worst with pure p or d spin, whose a comes from polarisation alone, where there was such a test. Those errors are percentages of the all-electron HSE06 value, and a positive one lies on the side away from zero. With p or d spin, much of r²SCAN's and PBEsol's difference from HSE06 in a is this error in the core's treatment, so b and the atoms' spins compare the functionals more fairly. The field gradients weren't tested in that way. Quadrupole couplings of B, Zn, Ga, Ge and In may be somewhat off. Searching 61 defects again, with three times the random moves, found a lower state at 7 of their 183 stable charges (4%).", "definitions": "Couplings are for H = S·A·I, with the state's whole spin S, and include the sign of the isotope's magnetic moment. The isotropic part a is the contact term. The axial part b is half of the dipolar principal value of largest size, so an axial tensor has a + 2b along its axis and a − b across it. At g = 2, 28.0 MHz splits a line by 1 mT. Vzz is the electric field gradient's principal value of largest size, and η is |Vxx − Vyy|/|Vzz|. In the methods other than HSE06, b and Vzz are from the principal values whose axes lie nearest to HSE06's. An atom's spin is the net spin, in electrons, of all the space that is nearer to it than to any other atom, so a vacancy's is shared among its neighbours. The parts by angular momentum are those within its PAW sphere, which misses much of a diffuse orbital and can take in some of a neighbour's. Places are in Å from the defect's middle. They and the axes are in the Cartesian frame of the primitive cell below. A small v is a vacancy.", "notes": ["A small a of Zr is rough, and wasn't used in finding the point group. The couplings were calculated with VASP's fine grid doubled. ", "In the search for starts this host's cell held electrons even around isovalent Zr, so a weakly held electron may be partly the host's own."], "structure_in_HSE06": {"in_words": "One Si lies 0.61 Å from a 7-fold site of Hf, with 3 O at 1.68 to 1.71 Å. One Zr lies on a 7-fold site of Hf, with 7 O at 2.06 to 2.26 Å. Those two atoms are 3.26 Å apart.", "atoms_as_element_x_y_z_spin": ["Si -1.05 0.30 -1.21 0.60", "Zr 1.05 -0.30 1.21 0.01", "O -2.04 1.47 -1.91 0.07", "O -0.74 0.80 0.38 0.04", "O 0.44 0.72 -1.95 0.05", "O 1.90 1.43 0.49 0.00", "O 0.04 -1.66 0.01 0.03", "O 2.41 -1.25 2.49 0.00", "O 0.46 0.76 2.99 0.00", "O -0.22 -1.61 2.51 0.00", "O 2.64 -1.26 -0.04 0.00", "O -2.75 -1.26 0.00 0.05", "O -0.01 -1.82 -2.70 0.04"]}, "spin_on_all_atoms_by_element": {"HSE06": {"Hf": 0.05, "O": 0.35, "Si": 0.6, "Zr": 0.01}, "DD-PBE0": {"Hf": 0.05, "O": 0.35, "Si": 0.6, "Zr": 0.01}, "r²SCAN": {"Hf": 0.06, "O": 0.34, "Si": 0.6, "Zr": 0.01}, "PBEsol": {"Hf": 0.07, "O": 0.36, "Si": 0.55, "Zr": 0.01}}, "isotopes": {"²⁹Si": {"I": "1/2", "γ/2π_MHz/T": -8.465, "natural_abundance_percent": 4.6832, "tests_on_radicals": {"with s-like spin": {"all_electron_a_in_HSE06_MHz": -416, "VASP's_error_percent": {"HSE06": 1, "r²SCAN": -5, "PBEsol": 2}}, "with pure p spin": {"all_electron_a_in_HSE06_MHz": -145, "VASP's_error_percent": {"HSE06": 3, "r²SCAN": -15, "PBEsol": 8}}, "VASP's_error_in_b_in_HSE06_percent": -1}}, "⁹¹Zr": {"I": "5/2", "γ/2π_MHz/T": -3.975, "Q_barn": -0.176, "natural_abundance_percent": 11.22, "tests_on_radicals": {"with pure d spin": {"all_electron_a_in_HSE06_MHz": 241, "VASP's_error_percent": {"HSE06": 16, "r²SCAN": 58}}, "with s-like spin": {"all_electron_a_in_HSE06_MHz": -255, "VASP's_error_percent": {"HSE06": -12, "r²SCAN": -9, "PBEsol": -10}}, "VASP's_error_in_b_in_HSE06_percent": 0}}, "¹⁷O": {"I": "5/2", "γ/2π_MHz/T": -5.774, "Q_barn": -0.0256, "natural_abundance_percent": 0.038, "tests_on_radicals": {"with s-like spin": {"all_electron_a_in_HSE06_MHz": -275, "VASP's_error_percent": {"HSE06": 3, "r²SCAN": 15, "PBEsol": 6}}, "with pure p spin": {"all_electron_a_in_HSE06_MHz": -58.8, "VASP's_error_percent": {"HSE06": 5, "r²SCAN": 69, "PBEsol": 19}}, "VASP's_error_in_b_in_HSE06_percent": 2}}, "¹⁷⁷Hf": {"I": "7/2", "γ/2π_MHz/T": 1.728, "Q_barn": 3.37, "natural_abundance_percent": 18.6, "tests_on_radicals": {"with pure d spin": "none", "with s-like spin": {"all_electron_a_in_HSE06_MHz": 511, "VASP's_error_percent": {"HSE06": 10, "r²SCAN": 10, "PBEsol": 12}}, "VASP's_error_in_b_in_HSE06_percent": -7}}}, "about_the_shells": "No symmetry was imposed on the runs. The approximate point group has those of the crystal's operations that keep the nearby atoms within 0.07 Å (0.2 Å in a flexible network, if its bonds match), and the main spins and their couplings within 15%, in HSE06 or on a mesh if one was run. Spins and tensors are averaged over it, since the supercell and its k-point often have less symmetry than the defect. Where they split like nuclei by more than that, the group found is too low. A shell is the nuclei of one element that lie about as far from the defect's middle and whose principal values match within about 5% of the largest, by symmetry or by chance. Its values are their mean, and its place, neighbours and axis are those of one of them. Only the defect's own atoms, those with the most spin and the most strongly coupled are given, and none that lies nearly as close to the defect's image in the next cell. The values are for one frozen structure, whose spin can be gathered on fewer atoms than ESR finds. A real centre that hops or tunnels between like distortions shows their average, and one on another of the host's sites may differ.", "approximate_point_group": "C1", "shells": [{"nucleus": "²⁹Si", "count": 1, "role": "the defect's own and the one with the most spin in HSE06", "place_Å": "-1.05 0.30 -1.21", "neighbours": "3 O at 1.68 to 1.71 Å", "spin_on_each_atom": {"HSE06": 0.601, "DD-PBE0": 0.596, "r²SCAN": 0.6, "PBEsol": 0.551}, "spin_in_its_sphere_in_HSE06": {"s": 0.188, "p": 0.169, "d": 0.007}, "isotropic_a_MHz": {"HSE06": -1773, "DD-PBE0": -1760, "r²SCAN": -1754, "PBEsol": -1630}, "axial_b_MHz": {"HSE06": -58.3, "DD-PBE0": -57.7, "r²SCAN": -57.6, "PBEsol": -51.6}, "principal_values_in_HSE06_MHz": [-1889, -1715, -1714], "axis_of_b_in_HSE06": "0.28 0.95 0.16"}, {"nucleus": "⁹¹Zr", "count": 1, "role": "the defect's own", "place_Å": "1.05 -0.30 1.21", "from_the_nearest_atom_with_the_most_spin_Å": 3.26, "neighbours": "7 O at 2.06 to 2.26 Å", "spin_on_each_atom": {"HSE06": 0.006, "DD-PBE0": 0.006, "r²SCAN": 0.008, "PBEsol": 0.011}, "spin_in_its_sphere_in_HSE06": {"d": 0.005}, "isotropic_a_MHz": {"HSE06": 2.01, "DD-PBE0": 2.0, "r²SCAN": 2.15, "PBEsol": 2.85}, "axial_b_MHz": {"HSE06": 0.14, "DD-PBE0": 0.14, "r²SCAN": 0.15, "PBEsol": 0.23}, "principal_values_in_HSE06_MHz": [2.28, 2.0, 1.75], "quadrupole_coupling_eQVzz/h_MHz": {"HSE06": 26.5, "DD-PBE0": 26.4, "r²SCAN": 25.6, "PBEsol": 26.2}, "η_in_HSE06": 0.5}, {"nucleus": "¹⁷O", "count": 1, "place_Å": "-2.04 1.47 -1.91", "from_the_nearest_atom_with_the_most_spin_Å": 1.68, "neighbours": "1 Si at 1.68 Å and 2 Hf at 2.17 to 2.22 Å", "spin_on_each_atom": {"HSE06": 0.065, "DD-PBE0": 0.066, "r²SCAN": 0.063, "PBEsol": 0.065}, "spin_in_its_sphere_in_HSE06": {"s": 0.008, "p": 0.047}, "isotropic_a_MHz": {"HSE06": -67.6, "DD-PBE0": -67.2, "r²SCAN": -68.8, "PBEsol": -64.6}, "core's_part_of_a_in_HSE06_MHz": 7.42, "axial_b_MHz": {"HSE06": -10.7, "DD-PBE0": -10.6, "r²SCAN": -10.5, "PBEsol": -9.87}, "principal_values_in_HSE06_MHz": [-88.9, -57.4, -56.5], "axis_of_b_in_HSE06": "-0.14 0.98 -0.14", "quadrupole_coupling_eQVzz/h_MHz": {"HSE06": 3.26, "DD-PBE0": 3.22, "r²SCAN": 3.09, "PBEsol": 3.0}, "η_in_HSE06": 0.98}, {"nucleus": "¹⁷O", "count": 1, "place_Å": "0.44 0.72 -1.95", "from_the_nearest_atom_with_the_most_spin_Å": 1.71, "neighbours": "1 Si at 1.71 Å and 2 Hf at 2.11 to 2.23 Å", "spin_on_each_atom": {"HSE06": 0.049, "DD-PBE0": 0.049, "r²SCAN": 0.047, "PBEsol": 0.048}, "spin_in_its_sphere_in_HSE06": {"s": 0.006, "p": 0.033}, "isotropic_a_MHz": {"HSE06": -52.7, "DD-PBE0": -52.4, "r²SCAN": -53.5, "PBEsol": -49.2}, "core's_part_of_a_in_HSE06_MHz": 5.11, "axial_b_MHz": {"HSE06": -7.72, "DD-PBE0": -7.71, "r²SCAN": -7.51, "PBEsol": -7.1}, "principal_values_in_HSE06_MHz": [-68.2, -45.5, -44.6], "axis_of_b_in_HSE06": "0.76 0.63 -0.17", "quadrupole_coupling_eQVzz/h_MHz": {"HSE06": 3.3, "DD-PBE0": 3.26, "r²SCAN": 3.16, "PBEsol": 3.06}, "η_in_HSE06": 0.85}, {"nucleus": "¹⁷O", "count": 1, "place_Å": "-2.75 -1.26 0.00", "from_the_nearest_atom_with_the_most_spin_Å": 2.61, "neighbours": "3 Hf at 2.08 to 2.14 Å", "spin_on_each_atom": {"HSE06": 0.051, "DD-PBE0": 0.051, "r²SCAN": 0.049, "PBEsol": 0.051}, "spin_in_its_sphere_in_HSE06": {"s": 0.005, "p": 0.023}, "isotropic_a_MHz": {"HSE06": -48.5, "DD-PBE0": -48.1, "r²SCAN": -51.6, "PBEsol": -45.0}, "core's_part_of_a_in_HSE06_MHz": 3.25, "axial_b_MHz": {"HSE06": -5.05, "DD-PBE0": -5.07, "r²SCAN": -4.95, "PBEsol": -4.78}, "principal_values_in_HSE06_MHz": [-58.6, -43.4, -43.4], "axis_of_b_in_HSE06": "0.62 0.50 -0.61", "quadrupole_coupling_eQVzz/h_MHz": {"HSE06": -1.26, "DD-PBE0": -1.23, "r²SCAN": -1.22, "PBEsol": -1.02}, "η_in_HSE06": 0.56}, {"nucleus": "¹⁷O", "count": 1, "place_Å": "-0.74 0.80 0.38", "from_the_nearest_atom_with_the_most_spin_Å": 1.69, "neighbours": "1 Si at 1.69 Å, 1 Hf at 2.08 Å and 1 Zr at 2.26 Å", "spin_on_each_atom": {"HSE06": 0.038, "DD-PBE0": 0.038, "r²SCAN": 0.036, "PBEsol": 0.038}, "spin_in_its_sphere_in_HSE06": {"s": 0.004, "p": 0.026}, "isotropic_a_MHz": {"HSE06": -35.3, "DD-PBE0": -35.1, "r²SCAN": -35.3, "PBEsol": -33.2}, "core's_part_of_a_in_HSE06_MHz": 4.19, "axial_b_MHz": {"HSE06": -6.23, "DD-PBE0": -6.22, "r²SCAN": -6.0, "PBEsol": -5.79}, "principal_values_in_HSE06_MHz": [-47.8, -29.2, -28.9], "axis_of_b_in_HSE06": "0.35 0.62 0.70", "quadrupole_coupling_eQVzz/h_MHz": {"HSE06": -3.52, "DD-PBE0": -3.5, "r²SCAN": -3.45, "PBEsol": -3.28}, "η_in_HSE06": 0.89}, {"nucleus": "¹⁷O", "count": 1, "place_Å": "0.04 -1.66 0.01", "from_the_nearest_atom_with_the_most_spin_Å": 2.56, "neighbours": "1 Zr at 2.08 Å and 2 Hf at 2.08 to 2.19 Å", "spin_on_each_atom": {"HSE06": 0.035, "DD-PBE0": 0.035, "r²SCAN": 0.032, "PBEsol": 0.034}, "spin_in_its_sphere_in_HSE06": {"s": 0.003, "p": 0.014}, "isotropic_a_MHz": {"HSE06": -25.0, "DD-PBE0": -24.8, "r²SCAN": -27.0, "PBEsol": -22.2}, "core's_part_of_a_in_HSE06_MHz": 2.13, "axial_b_MHz": {"HSE06": -3.45, "DD-PBE0": -3.43, "r²SCAN": -3.27, "PBEsol": -2.95}, "principal_values_in_HSE06_MHz": [-31.9, -21.6, -21.6], "axis_of_b_in_HSE06": "0.49 -0.51 0.71", "quadrupole_coupling_eQVzz/h_MHz": {"HSE06": 1.48, "DD-PBE0": 1.44, "r²SCAN": 1.36, "PBEsol": 1.15}, "η_in_HSE06": 0.81}, {"nucleus": "¹⁷⁷Hf", "count": 1, "place_Å": "1.41 2.47 -1.29", "from_the_nearest_atom_with_the_most_spin_Å": 3.28, "neighbours": "7 O at 2.11 to 2.25 Å", "spin_on_each_atom": {"HSE06": 0.007, "DD-PBE0": 0.008, "r²SCAN": 0.008, "PBEsol": 0.01}, "spin_in_its_sphere_in_HSE06": {"d": 0.007}, "isotropic_a_MHz": {"HSE06": 10.8, "DD-PBE0": 11.0, "r²SCAN": 10.4, "PBEsol": 11.3}, "axial_b_MHz": {"HSE06": 0.79, "DD-PBE0": 0.81, "r²SCAN": 0.72, "PBEsol": 0.85}, "principal_values_in_HSE06_MHz": [12.4, 10.2, 9.85], "axis_of_b_in_HSE06": "0.16 0.77 0.62"}], "agreement_between_methods": {"about": "Each is against HSE06. The overlap is 1 − Σ|s − s′|/Σ(|s| + |s′|) over all atoms, and is 1 where their spins are the same. The counts and the mean are over the shells above that have a principal value of 5 MHz or more in HSE06, and the mean is of the changes' sizes, in the principal value whose axis lies nearest to that of HSE06's largest. DD-PBE0 has nearly HSE06's share of exact exchange in this host, so their agreement is little test.", "DD-PBE0": {"overlap_of_the_atoms'_spins": 1.0, "shells_with_the_same_sign_of_a": "7 of 7", "same_strongest_shell": true, "mean_change_in_the_largest_principal_value_percent": 1}, "r²SCAN": {"overlap_of_the_atoms'_spins": 0.99, "shells_with_the_same_sign_of_a": "7 of 7", "same_strongest_shell": true, "mean_change_in_the_largest_principal_value_percent": 3}, "PBEsol": {"overlap_of_the_atoms'_spins": 0.95, "shells_with_the_same_sign_of_a": "7 of 7", "same_strongest_shell": true, "mean_change_in_the_largest_principal_value_percent": 7}}, "host_crystal": {"space_group": "Pca2_1", "primitive_cell_Å": ["0.0000 5.0301 0.0000", "0.0000 0.0000 5.0588", "5.2461 0.0000 0.0000"], "supercell_matrix": [[-2, 1, -1], [1, -2, -1], [-1, -2, 1]], "nearest_image_Å": 12.4}, "run_times": ["a rough start in PBEsol or PBEsol+U, an HSE06 relaxation, and the couplings in HSE06 and then in the three other methods, in VASP (144 atoms): 6,826 s on 16 vCPUs (Intel Xeon)."]}